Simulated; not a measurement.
{"material": "SrNiIn4", "space_group": "Cmcm (63)", "method": "Plane-wave PAW DFT in our DFT code, on a perfect, fully ordered crystal, which may really be disordered, or stable only at another pressure or temperature. The main method, r²SCAN, relaxed it at 0 K within its space group, and searched its primitive cell for a lower electronic or magnetic state. Its Fermi surface is in r²SCAN, PBEsol, LAK (the meta-GGA of Lebeda, Aschebrock and Kümmel), HSE06 and r²SCAN with spin–orbit coupling, all from that structure and any moments, with no further search. Spin–orbit coupling is left out unless it's named. The interpolated bands were cut into sheets at a row of energies, for a thermal mean at 295 K, and Chambers's formula was summed over the electrons' semiclassical orbits on them, without magnetic breakdown. Except in any section on phonons, the scattering isn't calculated. Every state is assumed to have either the same mean free path λ or the same relaxation time, whose size then cancels from the weak-field Hall coefficient. In r²SCAN, PBEsol, LAK, HSE06 and r²SCAN with spin–orbit coupling the sheets are the program's coarser ones, since the run with the usual ones failed. The Hall tensors for assumed scattering in r²SCAN, PBEsol, LAK, HSE06 and r²SCAN with spin–orbit coupling, at 295 K, and any bands' parts of them, come instead from further runs, in which our own code summed the weak-field limit of Chambers's formula over the sheets' triangles, with no orbits. Those sheets were cut at the usual accuracy, though in PBEsol, LAK and HSE06 without the program's optional refinement.", "definitions": "The Hall tensor R is that of E = (R B) × J, and is negative for electrons. Its mean is a third of its trace. The Hall density is 1/|eR|, from that mean, and counts the carriers only for a single round pocket. ρλ is the resistivity times an equal path, and its mean is that of the mean conductivity. The Hall mobility is the size of the mean R over the mean resistivity, so in an anisotropic metal it mixes directions. It's left out where the anisotropy is extreme, or puts it above the mobility for every choice of axes. The ballistic conductance is per area of the named plane. x lies along a, y in the plane of a and b, and z at right angles to both.", "tests": "Our tests, as shares of a Hall tensor's largest component (or of 0.5e-10 m³/C, if that is more), for assumed scattering: in the main method, finer meshes and sheets moved about 4,000 metals' tensors at 0 K by a median 0.3%, about one in 100 by over 10%, and the worst by 56%. Our own sum over the triangles stands in for the orbits where the usual sheets failed, where ρλ differs over tenfold between directions, or where the tensors at 0 and 295 K lie very far apart. In PBEsol, VASP with BoltzTraP2 repeated 131 cells of up to 8 atoms within a median 2.5% for equal paths and 5% for equal times, though a tenth were over about 20% off, and the worst 73%. The finer settings moved the mean transverse magnetoresistance at 100 T nm by a median 0.3% of itself and up to 20%, where it's over 0.001%. HSE06's k-mesh is twice as coarse as the others', and neither it nor the phonons' meshes were tested.", "lab_check": "Our Hall coefficients missed their lab check, which was fixed beforehand for equal paths. In 15 nonmagnetic compounds at room temperature, two of them silicides and none an aluminide, the main method's differed from the measured ones by a median 59%, with one sign wrong, and 5 of 14 elements' signs were wrong too. For equal times the compounds' differed by 57%, with no sign wrong. With the phonons' own scattering they differed by 39%, with no sign wrong, in the 14 that gave a value. Most of the measurements are of films or were read off figures, and three doubtful ones were left out. Other studies of three of our worst misses, which we looked for only afterwards, differ from those used by up to tenfold and lie nearer to ours, so these figures may overstate our errors up to twofold.", "series": ["Crystals in Cmcm with 2+2+4 In, 2 Ni and 2 X in the primitive cell: Hall coefficients", "Crystals in Cmcm with 2+2+4 In, 2 Sr and 2 X in the primitive cell: Hall coefficients"], "doubts": ["Some of these results are doubtful; see the notes after them."], "with_the_phonons'_scattering": "Its phonons weren't calculated, so its stability is unchecked too.", "Hall_coefficient_at_295_K_for_assumed_scattering_1e-10_m3_C": {"r²SCAN": {"equal_mean_free_paths": {"field along a": -1.37, "field along b": 0.216, "field along c": 2.08, "mean": 0.306}, "equal_relaxation_times": {"field along a": -0.316, "field along b": 0.469, "field along c": 2.71, "mean": 0.956}}, "PBEsol": {"equal_mean_free_paths": {"field along a": -1.41, "field along b": 0.305, "field along c": 2.26, "mean": 0.385}, "equal_relaxation_times": {"field along a": 0.224, "field along b": 0.738, "field along c": 3.13, "mean": 1.36}}, "LAK": {"equal_mean_free_paths": {"field along a": -1.24, "field along b": 0.06, "field along c": 3.34, "mean": 0.721}, "equal_relaxation_times": {"field along a": -0.896, "field along b": 0.368, "field along c": 2.27, "mean": 0.58}}, "HSE06": {"equal_mean_free_paths": {"field along a": -1.28, "field along b": 0.837, "field along c": 2.21, "mean": 0.589}, "equal_relaxation_times": {"field along a": -0.973, "field along b": 0.718, "field along c": 1.69, "mean": 0.479}}, "r²SCAN with spin–orbit coupling": {"equal_mean_free_paths": {"field along a": -1.44, "field along b": 0.023, "field along c": 2.08, "mean": 0.223}, "equal_relaxation_times": {"field along a": -0.437, "field along b": 0.695, "field along c": 2.67, "mean": 0.977}}}, "its_mean_for_equal_paths": {"sign": "All 5 methods with a value have it positive, though they share that assumption.", "range_across_methods_1e-10_m3_C": 0.498, "as_percent_of_their_mean_size": 110.0}, "from_that_mean": {"r²SCAN": {"sign": "as of holes", "Hall_density_1e22_per_cm3": 20.4, "Hall_density_per_atom": 4.79, "Hall_mobility_for_each_nm_of_path_cm2_V_s": 0.187}, "PBEsol": {"sign": "as of holes", "Hall_density_1e22_per_cm3": 16.2, "Hall_density_per_atom": 3.81, "Hall_mobility_for_each_nm_of_path_cm2_V_s": 0.238}, "LAK": {"sign": "as of holes", "Hall_density_1e22_per_cm3": 8.66, "Hall_density_per_atom": 2.04, "Hall_mobility_for_each_nm_of_path_cm2_V_s": 0.429}, "HSE06": {"sign": "as of holes", "Hall_density_1e22_per_cm3": 10.6, "Hall_density_per_atom": 2.49, "Hall_mobility_for_each_nm_of_path_cm2_V_s": 0.359}, "r²SCAN with spin–orbit coupling": {"sign": "as of holes", "Hall_density_1e22_per_cm3": 28.0, "Hall_density_per_atom": 6.57, "Hall_mobility_for_each_nm_of_path_cm2_V_s": 0.134}}, "by_band_in_r²SCAN_for_equal_paths": {"about": "The bands near the Fermi level, upwards in energy, but for those with next to no part. Two that a screw axis sticks together on a face of the zone count as one.", "bands": [{"percent_of_the_conductivity": 10.4, "part_of_the_mean_Hall_coefficient_1e-10_m3_C": 2.27}, {"percent_of_the_conductivity": 46.1, "part_of_the_mean_Hall_coefficient_1e-10_m3_C": -0.106}, {"percent_of_the_conductivity": 43.5, "part_of_the_mean_Hall_coefficient_1e-10_m3_C": -1.85}]}, "magnetoresistance": {"about": "The rise of the resistivity in a field, in % and to no finer than 0.001, for equal paths. It depends only on the field times the path. A mean is over fields and currents along x, y and z. These values have no lab check.", "transverse_mean": {"r²SCAN": {"100 T nm": 3.8, "1000 T nm": 71.0}, "PBEsol": {"100 T nm": 4.0, "1000 T nm": 73.0}, "LAK": {"100 T nm": 3.6, "1000 T nm": 69.0}, "HSE06": {"100 T nm": 3.7, "1000 T nm": 72.0}, "r²SCAN with spin–orbit coupling": {"100 T nm": 4.5, "1000 T nm": 87.0}}, "longitudinal_mean": {"r²SCAN": {"100 T nm": 1.6, "1000 T nm": 22.0}, "PBEsol": {"100 T nm": 1.8, "1000 T nm": 23.0}, "LAK": {"100 T nm": 1.5, "1000 T nm": 21.0}, "HSE06": {"100 T nm": 1.5, "1000 T nm": 21.0}, "r²SCAN with spin–orbit coupling": {"100 T nm": 1.4, "1000 T nm": 20.0}}, "in_r²SCAN_at_100_T_nm": {"field along x": {"current along x": 1.0, "current along y": 3.5, "current along z": 2.4}, "field along y": {"current along x": 2.4, "current along y": 1.7, "current along z": 4.7}, "field along z": {"current along x": 2.7, "current along y": 7.2, "current along z": 2.1}}}, "Fermi_surface": {"r²SCAN": {"rho_lambda_1e-16_ohm_m2": {"along a": 12.0, "along b": 23.4, "along c": 17.4, "mean": 16.3}, "mean_speed_1e5_m_s": 8.16, "ballistic_conductance_1e15_S_m2": {"(001)": 0.436, "(100)": 0.552, "(010)": 0.362, "(110)": 0.545, "(101)": 0.526, "(011)": 0.439, "(111)": 0.521}}, "PBEsol": {"rho_lambda_1e-16_ohm_m2": {"along a": 11.9, "along b": 22.8, "along c": 17.2, "mean": 16.2}, "mean_speed_1e5_m_s": 7.59, "ballistic_conductance_1e15_S_m2": {"(001)": 0.442, "(100)": 0.557, "(010)": 0.369, "(110)": 0.551, "(101)": 0.529, "(011)": 0.444, "(111)": 0.525}}, "LAK": {"rho_lambda_1e-16_ohm_m2": {"along a": 12.2, "along b": 25.3, "along c": 17.6, "mean": 16.8}, "mean_speed_1e5_m_s": 8.39, "ballistic_conductance_1e15_S_m2": {"(001)": 0.427, "(100)": 0.539, "(010)": 0.342, "(110)": 0.532, "(101)": 0.517, "(011)": 0.427, "(111)": 0.511}}, "HSE06": {"rho_lambda_1e-16_ohm_m2": {"along a": 12.0, "along b": 23.3, "along c": 17.7, "mean": 16.4}, "mean_speed_1e5_m_s": 9.41, "ballistic_conductance_1e15_S_m2": {"(001)": 0.433, "(100)": 0.552, "(010)": 0.364, "(110)": 0.544, "(101)": 0.523, "(011)": 0.434, "(111)": 0.519}}, "r²SCAN with spin–orbit coupling": {"rho_lambda_1e-16_ohm_m2": {"along a": 12.1, "along b": 23.7, "along c": 18.3, "mean": 16.7}, "mean_speed_1e5_m_s": 8.0, "ballistic_conductance_1e15_S_m2": {"(001)": 0.418, "(100)": 0.547, "(010)": 0.356, "(110)": 0.539, "(101)": 0.517, "(011)": 0.422, "(111)": 0.512}}}, "at_0_K": {"Hall_coefficient_1e-10_m3_C": {"r²SCAN": {"equal_mean_free_paths": {"field along a": -1.75, "field along b": 0.219, "field along c": 1.86, "mean": 0.112}, "equal_relaxation_times": {"field along a": -0.484, "field along b": 0.45, "field along c": 2.68, "mean": 0.882}}}, "largest_change_of_a_component_with_finer_meshes_and_sheets_in_r²SCAN": {"equal_mean_free_paths": {"1e-10_m3_C": 0.005, "percent_of_the_largest_component": 0.3}, "equal_relaxation_times": {"1e-10_m3_C": 0.011, "percent_of_the_largest_component": 0.4}}}, "copper_calculated_likewise": {"Hall_coefficient_at_295_K_1e-10_m3_C": {"with_the_phonons'_scattering": {"r²SCAN": -0.399, "PBEsol": -0.389, "RPBE": -0.477}, "equal_mean_free_paths": {"r²SCAN": -0.357, "PBEsol": -0.358, "LAK": -0.35, "HSE06": -0.375}, "equal_relaxation_times": {"r²SCAN": -0.452, "PBEsol": -0.453, "LAK": -0.444, "HSE06": -0.472}}, "transverse_magnetoresistance_at_100_T_nm_percent": {"r²SCAN": 0.027, "PBEsol": 0.027, "LAK": 0.027, "HSE06": 0.028}}, "structure_in_r²SCAN": {"conventional_cell": {"lengths_A": [4.4864, 17.1521, 7.3309], "angles_deg": [90.0, 90.0, 90.0]}, "primitive_vectors_A": [[2.2432, -8.5761, 0.0], [2.2432, 8.5761, 0.0], [0.0, 0.0, 7.3309]], "fractional_sites": [["Sr", 0.6205, 0.3795, 0.25], ["Sr", 0.3795, 0.6205, 0.75], ["Ni", 0.2744, 0.7256, 0.25], ["Ni", 0.7256, 0.2744, 0.75], ["In", 0.0, 0.0, 0.0], ["In", 0.0, 0.0, 0.5], ["In", 0.4233, 0.5767, 0.25], ["In", 0.5767, 0.4233, 0.75], ["In", 0.8093, 0.1907, 0.0504], ["In", 0.1907, 0.8093, 0.5504], ["In", 0.8093, 0.1907, 0.4496], ["In", 0.1907, 0.8093, 0.9496]]}, "notes_on_the_results": {"doubts": ["In HSE06 the program warned of a possible lower state, with a gap or unpaired spins, though true metals can get that warning too. None was searched for.", "In r²SCAN its bands' parts of the mean Hall coefficient for equal paths nearly cancel, so unequal scattering could change even its sign."]}, "run_times": ["r²SCAN relaxation of the crystal, with a search for lower electronic states, in our DFT code (12 atoms): 375 s on 32 vCPUs (AMD EPYC).", "r²SCAN Fermi sheets at 295 K, with their orbits in a magnetic field, in our DFT code, in which at least one calculation stopped for want of memory: 148 s on 16 vCPUs (Intel Xeon).", "r²SCAN Fermi sheets at 295 K, with their orbits in a magnetic field, in our DFT code (12 atoms): 72 s on 16 vCPUs (AMD EPYC).", "r²SCAN Fermi sheets at 0 K, with their orbits in a magnetic field, in our DFT code, 2 runs (12 atoms): 56 to 163 s each on 16 vCPUs (AMD EPYC).", "PBEsol Fermi sheets at 295 K, with their orbits in a magnetic field, in our DFT code, in which at least one calculation stopped for want of memory: 97 s on 16 vCPUs (Intel Xeon).", "PBEsol Fermi sheets at 295 K, with their orbits in a magnetic field, in our DFT code (12 atoms): 80 s on 16 vCPUs (Intel Xeon).", "LAK Fermi sheets at 295 K, with their orbits in a magnetic field, in our DFT code, in which at least one calculation stopped for want of memory: 132 s on 16 vCPUs (AMD EPYC).", "LAK Fermi sheets at 295 K, with their orbits in a magnetic field, in our DFT code (12 atoms): 83 s on 16 vCPUs (AMD EPYC).", "HSE06 Fermi sheets at 295 K, with their orbits in a magnetic field, in our DFT code, in which at least one calculation stopped for want of memory: 362 s on 16 vCPUs (Intel Xeon).", "HSE06 Fermi sheets at 295 K, with their orbits in a magnetic field, in our DFT code (12 atoms): 106 s on 16 vCPUs (Intel Xeon).", "r²SCAN with spin–orbit coupling Fermi sheets at 295 K, with their orbits in a magnetic field, in our DFT code, in which at least one calculation stopped for want of memory: 296 s on 16 vCPUs (AMD EPYC).", "r²SCAN with spin–orbit coupling Fermi sheets at 295 K, with their orbits in a magnetic field, in our DFT code (12 atoms): 577 s on 16 vCPUs (Intel Xeon).", "r²SCAN Fermi sheets at 295 K, for the sum over their triangles, in our DFT code (12 atoms): 376 s on 16 vCPUs (AMD EPYC).", "PBEsol Fermi sheets at 295 K, for the sum over their triangles, in our DFT code (12 atoms): 71 s on 16 vCPUs (AMD EPYC).", "LAK Fermi sheets at 295 K, for the sum over their triangles, in our DFT code (12 atoms): 262 s on 16 vCPUs (Intel Xeon).", "HSE06 Fermi sheets at 295 K, for the sum over their triangles, in our DFT code (12 atoms): 212 s on 16 vCPUs (AMD EPYC).", "r²SCAN with spin–orbit coupling Fermi sheets at 295 K, for the sum over their triangles, in our DFT code (12 atoms): 708 s on 16 vCPUs (Intel Xeon).", "r²SCAN with spin–orbit coupling Fermi sheets at 295 K, for the sum over their triangles, in our DFT code, in which at least one calculation stopped for want of memory (12 atoms): 630 s on 16 vCPUs (Intel Xeon).", "r²SCAN with spin–orbit coupling Fermi sheets at 295 K, for the sum over their triangles, in our DFT code (12 atoms): 1,407 s on 32 vCPUs (AMD EPYC)."]}